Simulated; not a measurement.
{"material": "amorphous SiO₂/largely crystalline HfO₂ with an oxide layer of 75% Ge and 25% Al", "family": "dipole layers between amorphous silica and largely crystalline hafnia", "design": {"dopant": "Ge", "codopant": "Al", "share": 25}, "added_cations_1e14_per_cm2": {"Al": 1.81, "Ge": 5.44}, "method": "Learned potentials made this structure. NEP89 quenched the two films, and PET-MAD relaxed them, and then, with every mass set to 25 u, melted the middle of the stack at 5000 K, held it at 3200 K for 4.5 ps, cooled it to 1400 K in 9 ps and then to 100 K, and relaxed it. r²SCAN at 500 eV (PAW, Γ point, dipole correction) then relaxed it for up to 12 steps, towards 0.12 eV/Å. Atoms tagged 0 stayed where the potentials put them, and those tagged 2 moved as one body. The undoped stacks' and crystalline oxides' values were calculated beforehand in the DFT code, with the same PAW files. A threshold shift is the vacuum step of a blank, which is the same stack with a layer of HfO₂, less this stack's.", "check_against_measurements": "This method missed its check: for six elements, differences between mean shifts were 0.32 V off, where 0.25 was allowed and predicting no change gives 0.44. That supports a large change's direction, and not its size. The other quantities are unchecked. Measured with Al alone, in other stacks: +40 mV for each 10¹⁴/cm² (Suarez-Segovia et al., IEEE Electron Device Letters), and +0.12 V for 0.56 nm of its oxide (Zheng et al., IEEE Transactions on Electron Devices, 2022). No measured shift was compared for Ge.", "limits": "There is no silicon channel, gate metal or fixed charge, and the layer was put at the interface by hand. The potentials have no explicit long-range electrostatics. PET-MAD's energies favour large dipoles more than r²SCAN's do, so it probably exaggerates differences between layers. The slab's free faces can set its gap. The melt's height is fixed by an assumed volume for each oxide, which the added thickness mostly repeats.", "note": "This is one small glass. Its step scatters from glass to glass by 0.6 to 1.2 V, depending on the layer, so only the mean of many is a prediction. A state's shares are as the DFT code divides it among the atoms, and another division would give other shares.", "zero_of_the_shifts": "The blank only adds HfO₂ to HfO₂, which should shift nothing, yet its vacuum step lies 0.26 ± 0.05 V from that of the stack with no layer, for an unknown cause. So the zero of these shifts is unsure by about that much, and those from the blank were mostly more negative than the measured ones.", "threshold_shift_of_all_cells_V": {"mean": 0.017, "standard_error": 0.077, "cells": 126, "mean_from_the_stack_with_no_layer": 0.277}, "r2SCAN": {"vacuum_step_hafnia_less_silica_eV": -2.062, "slab_gap_eV": 3.556, "highest_filled_state_shares": {"O": 0.96, "Si": 0.0, "Hf": 0.02, "Ge": 0.02, "Al": 0.0}, "lowest_empty_state_shares": {"O": 0.37, "Si": 0.0, "Hf": 0.63, "Ge": 0.0, "Al": 0.0}, "threshold_shift_V": 0.24, "largest_force_left_eV_per_angstrom": 0.074, "dopants": {"Al": {"effective_coordination_number": 3.97, "oxygen_bond_angstrom": 1.775, "share_of_its_oxygens_on_Si": 0.43, "share_of_its_oxygens_on_Hf": 0.71}, "Ge": {"effective_coordination_number": 4.46, "oxygen_bond_angstrom": 1.797, "share_of_its_oxygens_on_Si": 0.19, "share_of_its_oxygens_on_Hf": 0.81}}, "Si_O_Si_bridges": 41, "oxygens_on_one_Si": 14, "O_O_bonds": 0}, "structure_from_the_learned_potentials": {"cell_angstrom": [10.5, 10.5, 29.0], "elements": "O O Si O O O O O O Si Si Si Si O O Si O Si O O O Si Si O O Si O O Si O O O O Si O Si Si O O Si O O O O O O O O Si O O O Si O O O O Si Si Si Si O Si Si O O O O O Si O O Hf O O Hf O Hf Hf O O O Hf Hf O O Hf O Hf O Hf O O O Hf O Hf O O O O O Hf O O O O O O O O O O O O O O O O Hf O O Hf Hf O O O Hf O O Hf Hf O O O Hf O O Hf Hf O Hf Hf Hf Ge O O Ge O Al Ge O O O O O O Ge O Al O O O Ge O Ge O", "tags": "11001001010010001110111011101010100111100110100101100101011000010011101021212121212121112222221211111221222211121111211111121122221122221221212211111111111111111111111", "positions_angstrom": [[0.459, 3.525, 13.351], [4.343, 8.634, 9.937], [0.344, 5.976, 6.261], [9.718, 9.804, 5.45], [4.793, 1.909, 10.288], [4.152, 6.838, 7.948], [7.251, 0.693, 5.334], [1.565, 5.454, 11.81], [0.529, 8.757, 7.568], [7.038, 10.105, 11.517], [0.458, 9.596, 8.94], [3.5, 6.407, 6.521], [5.451, 4.84, 12.073], [6.832, 5.11, 6.811], [0.654, 3.058, 7.993], [5.507, 4.121, 6.68], [6.936, 10.191, 9.873], [9.403, 8.502, 11.278], [7.747, 5.54, 9.167], [6.113, 8.684, 7.954], [2.377, 2.062, 9.762], [5.466, 3.281, 9.747], [8.007, 5.871, 10.73], [4.323, 5.068, 6.064], [0.126, 7.823, 12.089], [3.029, 9.126, 10.761], [9.745, 8.982, 15.585], [5.189, 3.599, 8.188], [0.875, 2.087, 9.248], [5.562, 2.706, 5.808], [6.737, 5.765, 11.725], [8.28, 10.356, 7.537], [6.863, 1.082, 12.106], [6.818, 10.139, 8.22], [4.544, 0.043, 5.418], [3.352, 1.684, 10.997], [7.109, 4.267, 16.213], [5.923, 9.32, 12.403], [9.757, 9.269, 9.903], [5.759, 1.071, 5.971], [3.595, 9.379, 7.568], [4.295, 5.317, 13.058], [7.029, 3.082, 10.318], [9.48, 6.137, 7.191], [3.048, 2.676, 12.24], [8.721, 3.647, 7.541], [3.735, 7.748, 5.559], [1.783, 9.169, 9.755], [0.486, 8.895, 5.934], [10.459, 2.552, 10.509], [8.356, 7.414, 10.77], [1.92, 6.02, 6.739], [4.563, 8.34, 8.372], [8.684, 2.758, 12.545], [1.916, 9.595, 5.489], [4.819, 4.499, 10.6], [0.292, 7.362, 5.365], [5.561, 9.5, 14.009], [7.178, 2.612, 11.901], [8.717, 0.44, 6.066], [3.476, 9.358, 5.94], [0.119, 4.393, 5.782], [10.071, 3.192, 6.777], [1.526, 6.983, 12.359], [9.642, 1.796, 6.064], [0.574, 0.648, 8.564], [2.702, 8.002, 11.86], [3.234, 0.112, 11.397], [6.102, 3.482, 12.732], [8.234, 5.179, 7.678], [8.508, 9.602, 12.052], [5.866, 0.78, 7.567], [6.606, 5.949, 22.139], [6.728, 3.096, 19.903], [4.857, 7.062, 21.848], [6.854, 7.139, 18.066], [6.604, 4.576, 23.611], [3.05, 6.773, 18.236], [1.358, 3.285, 23.239], [6.54, 5.713, 19.7], [3.108, 4.576, 23.61], [8.141, 3.795, 15.102], [8.357, 8.535, 23.235], [4.859, 4.234, 19.591], [1.359, 9.79, 21.653], [1.48, 2.323, 18.521], [8.29, 4.453, 19.464], [10.171, 5.651, 20.103], [3.105, 5.949, 22.137], [3.106, 9.826, 23.611], [10.107, 0.702, 22.135], [10.106, 4.578, 23.612], [3.107, 2.135, 23.666], [6.607, 7.385, 23.664], [10.093, 1.748, 17.881], [1.358, 4.54, 21.656], [4.707, 1.76, 15.851], [9.907, 8.345, 19.551], [6.274, 0.402, 19.798], [4.537, 8.348, 14.378], [3.296, 1.075, 17.039], [8.355, 4.54, 21.657], [8.357, 3.285, 23.239], [4.861, 2.508, 18.425], [10.107, 2.137, 23.663], [3.106, 7.385, 23.662], [4.857, 1.814, 21.849], [10.107, 7.388, 23.663], [1.208, 7.84, 18.048], [10.206, 0.336, 19.997], [6.197, 1.048, 16.96], [8.355, 9.79, 21.651], [9.318, 5.075, 11.249], [9.887, 3.231, 19.374], [5.578, 3.718, 15.855], [3.177, 0.376, 19.789], [8.356, 7.064, 21.848], [2.132, 9.048, 15.57], [6.763, 8.4, 19.823], [9.697, 2.451, 14.789], [3.018, 8.42, 19.639], [7.544, 3.587, 17.672], [2.55, 4.286, 13.272], [6.606, 0.699, 22.139], [1.238, 5.46, 18.171], [3.18, 5.705, 20.028], [10.106, 9.828, 23.605], [1.358, 8.535, 23.235], [4.856, 9.787, 21.654], [1.358, 1.817, 21.848], [8.332, 9.753, 19.522], [1.296, 4.081, 19.614], [4.858, 4.538, 21.654], [6.607, 2.135, 23.665], [6.607, 9.826, 23.61], [4.857, 8.533, 23.238], [1.932, 6.701, 13.914], [8.356, 1.816, 21.848], [3.106, 0.699, 22.14], [1.202, 9.494, 19.379], [1.356, 7.065, 21.847], [4.887, 9.273, 19.626], [10.106, 5.95, 22.14], [4.858, 3.284, 23.237], [10.075, 3.637, 11.821], [10.383, 3.055, 16.466], [6.972, 9.344, 14.871], [8.228, 9.8, 15.961], [8.283, 1.095, 18.627], [4.149, 4.883, 16.076], [0.72, 9.969, 15.734], [8.781, 6.182, 18.151], [0.555, 0.895, 14.755], [8.777, 0.986, 16.06], [4.977, 0.492, 14.407], [3.174, 3.731, 15.149], [4.934, 7.841, 18.111], [6.611, 1.812, 18.542], [3.143, 3.138, 19.981], [3.017, 7.714, 14.898], [0.63, 10.449, 17.557], [3.399, 6.508, 16.149], [7.819, 8.978, 17.553], [10.396, 6.75, 18.658], [4.208, 5.002, 17.861], [3.173, 1.776, 18.671], [6.716, 5.838, 16.533]]}, "structure_after_r2SCAN": {"cell_angstrom": [10.5, 10.5, 29.0], "elements": "O O Si O O O O O O Si Si Si Si O O Si O Si O O O Si Si O O Si O O Si O O O O Si O Si Si O O Si O O O O O O O O Si O O O Si O O O O Si Si Si Si O Si Si O O O O O Si O O Hf O O Hf O Hf Hf O O O Hf Hf O O Hf O Hf O Hf O O O Hf O Hf O O O O O Hf O O O O O O O O O O O O O O O O Hf O O Hf Hf O O O Hf O O Hf Hf O O O Hf O O Hf Hf O Hf Hf Hf Ge O O Ge O Al Ge O O O O O O Ge O Al O O O Ge O Ge O", "tags": "11001001010010001110111011101010100111100110100101100101011000010011101021212121212121112222221211111221222211121111211111121122221122221221212211111111111111111111111", "positions_angstrom": [[0.386, 3.597, 13.23], [4.323, 8.62, 9.936], [0.344, 5.976, 6.261], [9.718, 9.804, 5.45], [4.769, 1.879, 10.283], [4.152, 6.838, 7.948], [7.251, 0.693, 5.334], [1.488, 5.399, 11.569], [0.529, 8.757, 7.568], [7.008, 10.128, 11.472], [0.458, 9.596, 8.94], [3.5, 6.407, 6.521], [5.383, 4.832, 12.053], [6.832, 5.11, 6.811], [0.654, 3.058, 7.993], [5.507, 4.121, 6.68], [6.944, 10.247, 9.849], [9.318, 8.513, 11.215], [7.705, 5.55, 9.149], [6.113, 8.684, 7.954], [2.358, 2.056, 9.768], [5.416, 3.263, 9.734], [7.908, 5.924, 10.703], [4.323, 5.068, 6.064], [0.039, 7.771, 11.966], [3.008, 9.103, 10.752], [9.576, 9.003, 15.268], [5.189, 3.599, 8.188], [0.866, 2.086, 9.232], [5.562, 2.706, 5.808], [6.646, 5.781, 11.698], [8.28, 10.356, 7.537], [6.841, 1.085, 12.123], [6.818, 10.139, 8.22], [4.544, 0.043, 5.418], [3.328, 1.651, 10.992], [6.943, 4.297, 15.893], [5.831, 9.317, 12.225], [9.717, 9.27, 9.855], [5.759, 1.071, 5.971], [3.595, 9.379, 7.568], [4.232, 5.293, 13.062], [6.982, 3.078, 10.273], [9.48, 6.137, 7.191], [3.021, 2.647, 12.229], [8.721, 3.647, 7.541], [3.735, 7.748, 5.559], [1.765, 9.154, 9.753], [0.486, 8.895, 5.934], [10.416, 2.58, 10.453], [8.206, 7.481, 10.73], [1.92, 6.02, 6.739], [4.563, 8.34, 8.372], [8.654, 2.785, 12.412], [1.916, 9.595, 5.489], [4.747, 4.472, 10.591], [0.292, 7.362, 5.365], [5.386, 9.495, 13.8], [7.129, 2.611, 11.843], [8.717, 0.44, 6.066], [3.476, 9.358, 5.94], [0.119, 4.393, 5.782], [10.071, 3.192, 6.777], [1.418, 6.908, 12.172], [9.642, 1.796, 6.064], [0.574, 0.648, 8.564], [2.629, 7.951, 11.816], [3.198, 0.082, 11.402], [6.051, 3.47, 12.679], [8.234, 5.179, 7.678], [8.474, 9.628, 12.027], [5.866, 0.78, 7.567], [6.37, 5.99, 21.786], [6.517, 3.134, 19.568], [4.621, 7.104, 21.495], [6.615, 7.164, 17.728], [6.369, 4.617, 23.258], [2.835, 6.808, 17.895], [1.123, 3.326, 22.886], [6.332, 5.756, 19.366], [2.872, 4.618, 23.257], [8.017, 3.863, 14.815], [8.121, 8.577, 22.882], [4.662, 4.248, 19.261], [1.124, 9.832, 21.299], [1.285, 2.371, 18.189], [8.093, 4.492, 19.118], [9.952, 5.706, 19.75], [2.87, 5.99, 21.784], [2.871, 9.867, 23.258], [9.871, 0.744, 21.782], [9.871, 4.62, 23.259], [2.871, 2.176, 23.313], [6.371, 7.426, 23.311], [9.892, 1.763, 17.611], [1.123, 4.581, 21.302], [4.466, 1.791, 15.535], [9.687, 8.376, 19.212], [6.028, 0.446, 19.448], [4.39, 8.318, 14.144], [3.116, 1.023, 16.754], [8.119, 4.582, 21.303], [8.121, 3.326, 22.886], [4.638, 2.544, 18.087], [9.871, 2.178, 23.31], [2.87, 7.426, 23.308], [4.621, 1.855, 21.496], [9.871, 7.429, 23.31], [0.992, 7.881, 17.709], [9.996, 0.371, 19.646], [6.004, 1.112, 16.615], [8.12, 9.831, 21.298], [9.237, 5.167, 11.235], [9.69, 3.272, 19.083], [5.435, 3.716, 15.546], [2.939, 0.413, 19.481], [8.121, 7.106, 21.494], [1.936, 9.025, 15.219], [6.527, 8.442, 19.485], [9.553, 2.478, 14.547], [2.802, 8.448, 19.298], [7.361, 3.622, 17.356], [2.432, 4.288, 13.153], [6.371, 0.741, 21.785], [1.014, 5.497, 17.808], [2.924, 5.728, 19.678], [9.87, 9.87, 23.252], [1.122, 8.577, 22.882], [4.621, 9.828, 21.301], [1.123, 1.858, 21.495], [8.105, 9.773, 19.179], [1.108, 4.134, 19.263], [4.622, 4.579, 21.3], [6.372, 2.176, 23.312], [6.372, 9.868, 23.257], [4.622, 8.574, 22.884], [1.782, 6.553, 13.724], [8.121, 1.857, 21.494], [2.871, 0.741, 21.786], [0.988, 9.517, 19.043], [1.121, 7.106, 21.493], [4.659, 9.315, 19.272], [9.87, 5.992, 21.786], [4.622, 3.325, 22.884], [10.024, 3.718, 11.695], [10.2, 3.088, 16.226], [6.782, 9.339, 14.662], [8.075, 9.822, 15.673], [8.063, 1.13, 18.334], [4.061, 4.915, 15.78], [0.556, 9.987, 15.422], [8.555, 6.221, 17.798], [0.413, 0.919, 14.456], [8.614, 1.006, 15.784], [4.762, 0.472, 14.149], [3.021, 3.68, 15.015], [4.716, 7.9, 17.759], [6.398, 1.85, 18.198], [2.935, 3.172, 19.66], [2.856, 7.693, 14.604], [0.451, 10.473, 17.232], [3.239, 6.509, 15.862], [7.642, 8.998, 17.247], [10.176, 6.788, 18.292], [4.059, 5.06, 17.561], [2.961, 1.801, 18.346], [6.492, 5.862, 16.194]]}, "run_times": ["melt and quench of 2 cells with the learned potential PET-MAD, 64 runs (167 atoms): 1,915 to 5,042 s each on 4 vCPUs (AMD EPYC, Intel Xeon).", "r²SCAN relaxation, 128 runs (167 atoms): 102 to 1,306 s each on 16 vCPUs (AMD EPYC, Intel Xeon).", "HSE06 single point, 4 runs (167 atoms): 376 to 426 s each on 16 vCPUs (AMD EPYC)."]}